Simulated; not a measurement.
{"formula": "KFe2Mo2O10H3", "space_group": "C2/m", "property": "refractive index and optical absorption", "method": {"name": "r²SCAN+U by independent particles, moved to HSE06's gap, without excitons, local fields, phonons or spin–orbit coupling", "program": "dft", "known_error": "We have no test on magnets, and in our tests on 54 other crystals with direct gaps over 1.2 eV, it missed the refractive index measured below the gap by 3% on average."}, "notes": ["In a magnet one shift for all transitions is crude, and those within an ion's own shell, which colour many such crystals, are missing.", "The onsets share the error of HSE06's gap. In our tests on 44 magnetic insulators of 3d metals, HSE06 missed the measured gap, mostly an edge of absorption, by 0.7 eV on average, and was usually too wide.", "Coordinates of k are in the reciprocal axes of the conventional cell.", "The remaining notes are on the crystal's structure and ground state.", "In our tests on oxides, the gap in r²SCAN with a U missed measured ones by 0.5 eV on average, and was about as often too wide as too narrow.", "r²SCAN+U can choose the wrong magnetic order, or give one to a crystal that really has none."], "values": {"refractive_index_at_long_wavelengths": 1.96, "electronic_permittivity": 3.85, "refractive_index_at_589_nm": 2.03, "refractive_index_at_589_nm_by_polarisation": {"along b": 1.98, "at 20° from c": 2.01, "at 46° from a": 2.1}, "birefringence_at_long_wavelengths": 0.104, "birefringence_at_589_nm": 0.12, "abbe_number": null, "onset_of_direct_absorption_at_1_per_μm_eV": 2.83, "onset_above_band_gap_eV": 0.11, "onset_of_direct_absorption_at_10_per_μm_eV": 4.18, "direct_absorption_at_589_nm_per_μm": 0, "efficiency_of_an_ideal_solar_cell_0.5_μm_thick_by_direct_absorption_percent": 4.9}, "structure": {"cell": {"a": 9.557, "b": 6.645, "c": 7.829, "beta": 116.21}, "sites": [["K", "2a", 0, 0, 0], ["Fe", "4f", 0.25, 0.25, 0.5], ["Mo", "4i", 0.4203, 0, 0.2182], ["O", "4i", 0.1423, 0, 0.5751], ["O", "4i", 0.2825, 0, 0.9817], ["O", "4i", 0.3189, 0, 0.366], ["O", "8j", 0.0395, 0.2832, 0.2634], ["H", "2c", 0, 0, 0.5], ["H", "4i", 0.177, 0, 0.7124]], "relaxed_in": "r²SCAN+U (U = 2.5 eV on Fe and 2.7 eV on Mo)", "starting_structure": "a calculated one from the Materials Cloud three-dimensional crystals database, as copied in the data set Massive Atomic Diversity"}, "ground_state": {"method": "r²SCAN+U", "program": "dft", "energy_above_hull_meV_per_atom": 14, "magnetic_order": "antiferromagnetic"}, "notes_on_the_results": {"notes": ["Every transition is moved up by 0.49 eV, which makes the least direct gap 2.73 eV, as in HSE06. That is also its band gap, to within 0.02 eV.", "The transition across r²SCAN+U's least direct gap, at the zone-boundary point k = (0.5, 0.5, 0), is forbidden or nearly so: its Kane energy 2|p|²/m is under 0.01 eV. No transition at that point up to 3.0 eV higher has a mean Kane energy of 1 eV.", "The polarisations' onsets lie close together: their spread, from where one reaches 1 per μm to where all do, is 0.05 eV.", "Up to 10 eV, the mean ε₂, smoothed, has 5 peaks, of which the lowest in energy and the most prominent are 0.68 at 3.1 eV, 2.0 at 4.6 eV, 5.6 at 5.8 eV and 4.6 at 7.9 eV.", "The mean index rises by 0.0688 from 656 to 486 nm, for an Abbe number of 15.0, which doesn't count, since the crystal absorbs at or near those wavelengths.", "Sunlight (AM1.5G) offers 3.8 mA/cm² above the band gap of 2.72 eV, of which a film 500 nm thick on a mirror, with no reflection at its front, absorbs 2.2. With only the radiative loss of a perfect absorber with that gap, a film's efficiency would be 4.9%."]}, "run_times": {"this_property": ["HSE06 single point with band energies (18 atoms, 45 k-points, bands at 6 k-points, spin-polarised): 1.8 min on 16 vCPUs (AMD EPYC).", "r²SCAN+U single point with independent-particle optics, 2 runs (18 atoms, 189 k-points, spin-polarised): 89 s (1 k-point for the optics, 46 empty bands) and 18 min (71 empty bands) on 16 vCPUs (AMD EPYC).", "Together these used 5.6 vCPU-hours."]}}